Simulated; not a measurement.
{"formula": "Ba4ZnTiTa2O12", "space_group": "P4/mmm", "property": "orbital make-up of the electronic states", "method": {"name": "r²SCAN, with Löwdin's projections of the states", "program": "our DFT code", "known_error": "In our tests on 61 crystals, our DFT code and VASP agreed within 0.05 eV on a centre and 1 point on a share nine times in ten, but another choice of orbitals often changes a share by 10 to 60% of itself, and typically moves a centre by 0.1 eV, or by 0.3 for an early metal's d and 0.7 for a metal's p."}, "notes": ["Our DFT code projects the states on free atoms' orbitals, made orthogonal by Löwdin's method, and our own script averages over energy, so counts and shares are approximate.", "A shell's centre is the mean energy of the middle 80% of its filled states, over all its element's atoms, and its marks are the means around their 10% and 90% points. Its count includes its share of the bonds, so a formally empty shell has one too.", "What a shell has below the lowest energy that is counted, as in the 2s bands of N, O and F, is left out, so its count can be short.", "In our tests against measurement (in arXiv:1505.05245 and arXiv:2007.11150), r²SCAN put the d states of Zn and Cd 1.6 to 3.2 eV too high.", "Energies are from the valence-band top, and states are counted down to −12 eV, or −17 for Ba 5p and Zn 3d. A shell may have gaps between its marks, so its centre is a mean and needn't be a level. Weight in a distant band can pull a mark far out, and the centre too.", "The shares of the highest filled and the lowest empty state are means over any states that are degenerate with them. Those within 0.3 eV can differ, since a flatter band nearby can outweigh that state.", "The rest of the states lies in shells that aren't named, such as most elements' outer s, or in no orbital, as between the atoms. Most metals' empty p shells aren't projected on, so their neighbours' counts and shares take in part of that weight.", "The empty d shell of Ba is projected on for the shares, and not for the counts.", "The d shell of Ba is wide enough to take in part of the neighbours' states, so its weight in the filled states can be too high.", "These states are calculated without spin–orbit coupling, which would split Ba 5p and Ta 5d.", "The remaining notes are on the crystal's structure and ground state.", "The gap in r²SCAN is typically 20 to 30% too narrow, by our tests."], "values": {"filled_shells": {"Ba 5p": {"electrons_per_atom": 5.9, "centre_eV": -10.7, "lower_mark_eV": -11.0, "upper_mark_eV": -9.1}, "Zn 3d": {"electrons_per_atom": 9.9, "centre_eV": -4.25, "lower_mark_eV": -5.2, "upper_mark_eV": -1.9}, "Ti 3d": {"electrons_per_atom": 2.0, "centre_eV": -3.65, "lower_mark_eV": -5.1, "upper_mark_eV": -2.0}, "Ta 5d": {"electrons_per_atom": 2.4, "centre_eV": -3.8, "lower_mark_eV": -5.9, "upper_mark_eV": -2.4}, "O 2p": {"electrons_per_atom": 5.1, "centre_eV": -2.46, "lower_mark_eV": -4.8, "upper_mark_eV": -0.9}}, "shares_within_0.3_eV_of_the_valence_band_top_percent": {"O 2p": 82, "Zn 3d": 14, "the rest": 3}, "shares_within_0.3_eV_of_the_conduction_band_bottom_percent": {"Ti 3d": 66, "Ta 5d": 27, "O 2p": 4, "Ba 5d": 2, "the rest": 1}, "shares_of_the_highest_filled_state_percent": {"O 2p": 82, "Zn 3d": 15, "the rest": 2}, "shares_of_the_lowest_empty_state_percent": {"Ti 3d": 67, "Ta 5d": 31, "Ba 5d": 2}}, "structure": {"cell": {"a": 5.744, "c": 8.15}, "sites": [["Ba", "4i", 0, 0.5, 0.2412], ["Zn", "1a", 0, 0, 0], ["Ti", "1d", 0.5, 0.5, 0.5], ["Ta", "1b", 0, 0, 0.5], ["Ta", "1c", 0.5, 0.5, 0], ["O", "2g", 0, 0, 0.2627], ["O", "2h", 0.5, 0.5, 0.2555], ["O", "4j", 0.2591, 0.2591, 0], ["O", "4k", 0.2522, 0.2522, 0.5]], "relaxed_in": "r²SCAN", "starting_structure": "a calculated one from the Materials Project"}, "ground_state": {"method": "r²SCAN", "program": "our DFT code", "energy_above_hull_meV_per_atom": 18, "magnetic_order": "none"}, "notes_on_the_results": {"notes": ["The highest energy at which Ba 5p holds most of the states is −10.35 eV, and the next band begins 4.55 eV above that.", "The remaining notes are on the crystal's structure and ground state.", "Another structure of this formula, one from the Materials Project in space group I4_1/amd, lies 10 meV per atom below the crystal."]}, "run_times": {"this_property": ["Our DFT code, r²SCAN single point with density of states, 2 runs (20 atoms, 75 k-points, 700-point k-mesh for the density of states): 23 s each on 16 vCPUs (AMD EPYC).", "Of these, the runs added for the analysis of the shells (methods run: r²SCAN) used 6.1 vCPU-minutes.", "Of these, the runs added for the analysis of the band edges (methods run: r²SCAN) used 6.1 vCPU-minutes.", "A calculation may also rest on runs that weren't added for it."]}}